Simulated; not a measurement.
{"formula": "Ba2La2Si4O13", "space_group": "P-1", "property": "spin–orbit splittings at the band edges", "method": {"name": "r²SCAN with spin–orbit coupling", "program": "dft", "known_error": "In our tests on 11 semiconductors with no atom heavier than tellurium, r²SCAN's split-off energies were typically 5% under the measured ones (in Carrier and Wei, arXiv:cond-mat/0403409), while its gaps are usually too narrow, and its spin splittings have had only one test against measurement (Sakano et al., arXiv:1205.3005)."}, "notes": ["The bands, and so the gap, were made self-consistent with spin–orbit coupling, with no atom moved.", "The crystal has an inversion, which with time reversal keeps every level twofold, so no band's spins are split.", "Coordinates of k are in the reciprocal axes of the conventional cell.", "The remaining notes are on the crystal's structure and ground state.", "The gap in r²SCAN is typically 20 to 30% too narrow, by our tests."], "values": {"r²SCAN_gap_without_the_coupling_eV": 5.66, "r²SCAN_gap_with_the_coupling_eV": 5.61, "valence_top_at": "near k = (0.38, 0.08, −0.21)", "conduction_bottom_at": "near k = (0, 0, 0.33)", "valence_spin_splitting_meV": 0, "valence_spin_splitting_coefficient_α_eV_Å": 0, "conduction_spin_splitting_meV": 0, "conduction_spin_splitting_coefficient_α_eV_Å": 0}, "structure": {"cell": {"a": 6.737, "b": 8.986, "c": 10.232, "alpha": 86.69, "beta": 73.51, "gamma": 86.55}, "sites": [["Ba", "2i", 0.2231, 0.3326, 0.0573], ["Ba", "2i", 0.2442, 0.172, 0.4222], ["La", "2i", 0.1883, 0.8906, 0.1039], ["La", "2i", 0.3087, 0.6218, 0.3989], ["Si", "2i", 0.1118, 0.4316, 0.6753], ["Si", "2i", 0.1986, 0.8773, 0.6563], ["Si", "2i", 0.3214, 0.6138, 0.8221], ["Si", "2i", 0.3933, 0.0599, 0.8129], ["O", "2i", 0.0164, 0.43, 0.3771], ["O", "2i", 0.0247, 0.7151, 0.2982], ["O", "2i", 0.0277, 0.1092, 0.2387], ["O", "2i", 0.1597, 0.4807, 0.8169], ["O", "2i", 0.1717, 0.0885, 0.9255], ["O", "2i", 0.193, 0.8739, 0.5009], ["O", "2i", 0.2094, 0.6818, 0.9666], ["O", "2i", 0.3341, 0.4021, 0.5621], ["O", "2i", 0.3314, 0.726, 0.6871], ["O", "2i", 0.3468, 0.0152, 0.6679], ["O", "2i", 0.4489, 0.4567, 0.1999], ["O", "2i", 0.4749, 0.0762, 0.1344], ["O", "2i", 0.4726, 0.7927, 0.2081]], "relaxed_in": "r²SCAN", "starting_structure": "a guess, made by putting other elements into another crystal's structure, and relaxing or resizing it with learned potentials"}, "ground_state": {"method": "r²SCAN", "program": "dft", "energy_above_hull_meV_per_atom": 0, "magnetic_order": "none"}, "notes_on_the_results": {"notes": ["Without the coupling, neither edge is a threefold level that lies clear of the other bands, so no split-off energy is given."]}, "run_times": {"this_property": ["r²SCAN+SOC single point with band energies (42 atoms, 18 k-points, with a search for the band edges over many further k-points): 52 s on 16 vCPUs (AMD EPYC)."]}}